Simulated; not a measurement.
{"material": "amorphous Al₀.₉Si₀.₁O₁.₁₃N₀.₂₈ on GaN", "family": "amorphous insulators on GaN and silicon carbide", "design": {"channel": "GaN", "host": "Al", "guest": "Si", "share": 0.1, "nitrogen": 0.2}, "what": "one periodic stack of amorphous Al₀.₉Si₀.₁O₁.₁₃N₀.₂₈ and GaN(0001), with two interfaces", "formula": "Al52Ga120H18N138O72Si6", "method": "Quenched from the melt with the learned potential PET-MAD, and partly relaxed in r²SCAN with the channel's inner planes held. The barriers use this stack's line-up, HSE06 edges for the channel, and dielectric-dependent PBE0 edges for the vibrating glass. The channel is two mirrored halves, whose backs are capped with hydrogen and face each other across a gap.", "check_against_measurements": {"summary": "Barriers for holes were compared with 18 photoemission values from three groups, mostly of simple oxides on GaN. A change of insulator within one group's values was 0.63 eV off, against 1.03 eV for predicting no change, but among the metal oxides alone it was hardly better than predicting no change. Barriers for electrons failed the same check (1.6 eV off, no better than no change), and oxynitrides, the interface's own dipole and the other properties are unchecked.", "properties": {"barrier for holes": {"bar": "missed, with an error in a change of 0.63 eV, where 0.5 was allowed and predicting no change gives 1.03", "least_change_taken_as_resolved": "0.65 eV"}}, "failed": {"barrier for electrons": "an error in a change of 1.63 eV, against a bar of 0.50 and 1.60 for predicting no change"}}, "known_limit": "Against 12 measured cases on GaN and SiC, ten of this method's conduction edges were within about 0.8 eV, as often high as low. MgO's was about 3 eV too low, and that of an oxide of Al and Ti 1.5 eV too high. So a change in the barrier for electrons between insulators was no better than predicting none.", "caveats": ["By our own rule, a cell is partly crystallised if its cations' strongest Bragg peak is over half a perfect crystal's. Glassy ones have 0.15 to 0.4 of it, and some lie between.", "The hybrid's gaps of these glasses can miss those of real films by about 2 eV either way. Silica's is 9.9 eV against a measured 8.9 (Afanas'ev and Stesmans, 2000), and MgO's barriers on GaN are 2.3 eV for holes and 0.1 for electrons, against a measured 1.2 and 2.8 (Supardan and colleagues, 2019)."], "against_photoemission": "This very pair wasn't compared. In the check's Al₂O₃ on GaN, the insulator's conduction edge over the channel's valence edge is 0.13 eV above the median of 3 series of measurements (whose values span 0.8 eV), and the barrier for holes is within 0.1 eV of the median of 2 series of measurements (whose values span 0.8 eV). Nitrogen moves the valence edge, and this design may miss by another amount.", "quench_ps": 13.8, "partly_crystallised": false, "strongest_bragg_peak_of_the_cations": 0.24, "barriers_ev": {"electrons": 1.783, "holes": 1.143}, "r2scan_gap_at_one_k_point_ev": 1.288, "largest_force_left_ev_angstrom": 0.078, "structure_from_learned_potential": {"lattice_angstrom": [[9.567, 5.524, 0.0], [-9.567, 5.524, 0.0], [0.0, 0.0, 47.218]], "sites_fractional": [["Ga", 0.004, 0.5073, 0.5925], ["Ga", 0.1669, 0.8348, 0.5886], ["Ga", 0.0039, 0.0029, 0.5964], ["Ga", 0.1618, 0.3383, 0.5974], ["Ga", 0.3305, 0.669, 0.5957], ["Ga", 0.334, 0.1681, 0.5902], ["Ga", 0.4925, 0.5005, 0.5935], ["Ga", 0.6754, 0.8329, 0.5988], ["Ga", 0.5057, 0.0047, 0.5921], ["Ga", 0.6577, 0.3337, 0.5944], ["Ga", 0.8319, 0.6606, 0.5964], ["Ga", 0.8293, 0.1689, 0.5928], ["N", 0.1707, 0.6692, 0.5783], ["N", 0.3368, 0.002, 0.5778], ["N", 0.1645, 0.1708, 0.5814], ["N", 0.326, 0.5017, 0.5808], ["N", 0.5061, 0.8326, 0.5835], ["N", 0.4983, 0.3381, 0.5789], ["N", 0.6684, 0.6675, 0.5821], ["N", 0.8341, 0.0004, 0.5827], ["N", 0.6671, 0.1731, 0.5792], ["N", 0.83, 0.4973, 0.5811], ["N", 0.9939, 0.8317, 0.5817], ["N", 0.9981, 0.3359, 0.5809], ["Ga", 0.168, 0.6662, 0.5379], ["Ga", 0.3346, 0.0008, 0.5376], ["Ga", 0.1654, 0.1676, 0.5397], ["Ga", 0.3317, 0.4998, 0.5397], ["Ga", 0.5011, 0.8321, 0.5404], ["Ga", 0.5008, 0.3346, 0.5384], ["Ga", 0.6673, 0.6673, 0.5402], ["Ga", 0.8328, 0.9989, 0.5402], ["Ga", 0.667, 0.1682, 0.5385], ["Ga", 0.8324, 0.4996, 0.5395], ["Ga", 0.9974, 0.8329, 0.5394], ["Ga", 0.0006, 0.3338, 0.5394], ["N", 0.0, 0.5, 0.5257], ["N", 0.1667, 0.8333, 0.5257], ["N", 0.0, 0.0, 0.5257], ["N", 0.1667, 0.3333, 0.5257], ["N", 0.3333, 0.6667, 0.5257], ["N", 0.3333, 0.1667, 0.5257], ["N", 0.5, 0.5, 0.5257], ["N", 0.6667, 0.8333, 0.5257], ["N", 0.5, 0.0, 0.5257], ["N", 0.6667, 0.3333, 0.5257], ["N", 0.8333, 0.6667, 0.5257], ["N", 0.8333, 0.1667, 0.5257], ["Ga", 0.0, 0.5, 0.4842], ["Ga", 0.1667, 0.8333, 0.4842], ["Ga", 0.0, 0.0, 0.4842], ["Ga", 0.1667, 0.3333, 0.4842], ["Ga", 0.3333, 0.6667, 0.4842], ["Ga", 0.3333, 0.1667, 0.4842], ["Ga", 0.5, 0.5, 0.4842], ["Ga", 0.6667, 0.8333, 0.4842], ["Ga", 0.5, 0.0, 0.4842], ["Ga", 0.6667, 0.3333, 0.4842], ["Ga", 0.8333, 0.6667, 0.4842], ["Ga", 0.8333, 0.1667, 0.4842], ["N", 0.1667, 0.6667, 0.4707], ["N", 0.3333, 1.0, 0.4707], ["N", 0.1667, 0.1667, 0.4707], ["N", 0.3333, 0.5, 0.4707], ["N", 0.5, 0.8333, 0.4707], ["N", 0.5, 0.3333, 0.4707], ["N", 0.6667, 0.6667, 0.4707], ["N", 0.8333, 1.0, 0.4707], ["N", 0.6667, 0.1667, 0.4707], ["N", 0.8333, 0.5, 0.4707], ["N", 0.0, 0.8333, 0.4707], ["N", 1.0, 0.3333, 0.4707], ["Ga", 0.1667, 0.6667, 0.4292], ["Ga", 0.3333, 1.0, 0.4292], ["Ga", 0.1667, 0.1667, 0.4292], ["Ga", 0.3333, 0.5, 0.4292], ["Ga", 0.5, 0.8333, 0.4292], ["Ga", 0.5, 0.3333, 0.4292], ["Ga", 0.6667, 0.6667, 0.4292], ["Ga", 0.8333, 1.0, 0.4292], ["Ga", 0.6667, 0.1667, 0.4292], ["Ga", 0.8333, 0.5, 0.4292], ["Ga", 0.0, 0.8333, 0.4292], ["Ga", 1.0, 0.3333, 0.4292], ["N", 0.0, 0.5, 0.4156], ["N", 0.1667, 0.8333, 0.4156], ["N", 0.0, 0.0, 0.4156], ["N", 0.1667, 0.3333, 0.4156], ["N", 0.3333, 0.6667, 0.4156], ["N", 0.3333, 0.1667, 0.4156], ["N", 0.5, 0.5, 0.4156], ["N", 0.6667, 0.8333, 0.4156], ["N", 0.5, 0.0, 0.4156], ["N", 0.6667, 0.3333, 0.4156], ["N", 0.8333, 0.6667, 0.4156], ["N", 0.8333, 0.1667, 0.4156], ["Ga", 0.0, 0.5, 0.3742], ["Ga", 0.1667, 0.8333, 0.3742], ["Ga", 0.0, 0.0, 0.3742], ["Ga", 0.1667, 0.3333, 0.3742], ["Ga", 0.3333, 0.6667, 0.3742], ["Ga", 0.3333, 0.1667, 0.3742], ["Ga", 0.5, 0.5, 0.3742], ["Ga", 0.6667, 0.8333, 0.3742], ["Ga", 0.5, 0.0, 0.3742], ["Ga", 0.6667, 0.3333, 0.3742], ["Ga", 0.8333, 0.6667, 0.3742], ["Ga", 0.8333, 0.1667, 0.3742], ["N", 0.1667, 0.6667, 0.3606], ["N", 0.3333, 1.0, 0.3606], ["N", 0.1667, 0.1667, 0.3606], ["N", 0.3333, 0.5, 0.3606], ["N", 0.5, 0.8333, 0.3606], ["N", 0.5, 0.3333, 0.3606], ["N", 0.6667, 0.6667, 0.3606], ["N", 0.8333, 1.0, 0.3606], ["N", 0.6667, 0.1667, 0.3606], ["N", 0.8333, 0.5, 0.3606], ["N", 0.0, 0.8333, 0.3606], ["N", 1.0, 0.3333, 0.3606], ["H", 0.3333, 1.0, 0.339], ["H", 0.1667, 0.1667, 0.339], ["H", 0.3333, 0.5, 0.339], ["H", 0.5, 0.8333, 0.339], ["H", 0.6667, 0.6667, 0.339], ["H", 0.6667, 0.1667, 0.339], ["H", 0.8333, 0.5, 0.339], ["H", 0.0, 0.8333, 0.339], ["H", 1.0, 0.3333, 0.339], ["Ga", 0.0087, 0.5009, 0.0013], ["Ga", 0.1731, 0.8368, 0.9997], ["Ga", 0.0039, 0.0027, 0.0027], ["Ga", 0.1735, 0.3368, 0.0011], ["Ga", 0.3331, 0.663, 0.9935], ["Ga", 0.3317, 0.1631, 0.0023], ["Ga", 0.505, 0.5057, 0.9984], ["Ga", 0.6756, 0.8336, 0.0009], ["Ga", 0.5025, 0.0032, 0.0009], ["Ga", 0.6731, 0.3315, 0.002], ["Ga", 0.8443, 0.6707, 0.9979], ["Ga", 0.8362, 0.1613, 0.9995], ["N", 0.175, 0.6686, 0.0125], ["N", 0.3368, 0.9995, 0.015], ["N", 0.1692, 0.1684, 0.0156], ["N", 0.3411, 0.5068, 0.0128], ["N", 0.5018, 0.8308, 0.0099], ["N", 0.5035, 0.3355, 0.0114], ["N", 0.6743, 0.6649, 0.0132], ["N", 0.8367, 0.9989, 0.0156], ["N", 0.6713, 0.1652, 0.0149], ["N", 0.8406, 0.503, 0.0134], ["N", 0.0049, 0.8353, 0.0134], ["N", 0.002, 0.3315, 0.0132], ["Ga", 0.1691, 0.6673, 0.0542], ["Ga", 0.3334, 0.9994, 0.0556], ["Ga", 0.1666, 0.167, 0.056], ["Ga", 0.335, 0.5022, 0.0542], ["Ga", 0.4992, 0.8317, 0.0535], ["Ga", 0.5004, 0.3345, 0.0545], ["Ga", 0.668, 0.6661, 0.0546], ["Ga", 0.8336, 0.0002, 0.0559], ["Ga", 0.6675, 0.166, 0.0555], ["Ga", 0.835, 0.5014, 0.0549], ["Ga", 0.0003, 0.833, 0.0549], ["Ga", 0.9997, 0.3325, 0.0548], ["N", 0.0, 0.5, 0.0686], ["N", 0.1667, 0.8333, 0.0686], ["N", 0.0, 0.0, 0.0686], ["N", 0.1667, 0.3333, 0.0686], ["N", 0.3333, 0.6667, 0.0686], ["N", 0.3333, 0.1667, 0.0686], ["N", 0.5, 0.5, 0.0686], ["N", 0.6667, 0.8333, 0.0686], ["N", 0.5, 0.0, 0.0686], ["N", 0.6667, 0.3333, 0.0686], ["N", 0.8333, 0.6667, 0.0686], ["N", 0.8333, 0.1667, 0.0686], ["Ga", 0.0, 0.5, 0.11], ["Ga", 0.1667, 0.8333, 0.11], ["Ga", 0.0, 0.0, 0.11], ["Ga", 0.1667, 0.3333, 0.11], ["Ga", 0.3333, 0.6667, 0.11], ["Ga", 0.3333, 0.1667, 0.11], ["Ga", 0.5, 0.5, 0.11], ["Ga", 0.6667, 0.8333, 0.11], ["Ga", 0.5, 0.0, 0.11], ["Ga", 0.6667, 0.3333, 0.11], ["Ga", 0.8333, 0.6667, 0.11], ["Ga", 0.8333, 0.1667, 0.11], ["N", 0.1667, 0.6667, 0.1236], ["N", 0.3333, 1.0, 0.1236], ["N", 0.1667, 0.1667, 0.1236], ["N", 0.3333, 0.5, 0.1236], ["N", 0.5, 0.8333, 0.1236], ["N", 0.5, 0.3333, 0.1236], ["N", 0.6667, 0.6667, 0.1236], ["N", 0.8333, 1.0, 0.1236], ["N", 0.6667, 0.1667, 0.1236], ["N", 0.8333, 0.5, 0.1236], ["N", 0.0, 0.8333, 0.1236], ["N", 1.0, 0.3333, 0.1236], ["Ga", 0.1667, 0.6667, 0.165], ["Ga", 0.3333, 1.0, 0.165], ["Ga", 0.1667, 0.1667, 0.165], ["Ga", 0.3333, 0.5, 0.165], ["Ga", 0.5, 0.8333, 0.165], ["Ga", 0.5, 0.3333, 0.165], ["Ga", 0.6667, 0.6667, 0.165], ["Ga", 0.8333, 1.0, 0.165], ["Ga", 0.6667, 0.1667, 0.165], ["Ga", 0.8333, 0.5, 0.165], ["Ga", 0.0, 0.8333, 0.165], ["Ga", 1.0, 0.3333, 0.165], ["N", 0.0, 0.5, 0.1786], ["N", 0.1667, 0.8333, 0.1786], ["N", 0.0, 0.0, 0.1786], ["N", 0.1667, 0.3333, 0.1786], ["N", 0.3333, 0.6667, 0.1786], ["N", 0.3333, 0.1667, 0.1786], ["N", 0.5, 0.5, 0.1786], ["N", 0.6667, 0.8333, 0.1786], ["N", 0.5, 0.0, 0.1786], ["N", 0.6667, 0.3333, 0.1786], ["N", 0.8333, 0.6667, 0.1786], ["N", 0.8333, 0.1667, 0.1786], ["Ga", 0.0, 0.5, 0.22], ["Ga", 0.1667, 0.8333, 0.22], ["Ga", 0.0, 0.0, 0.22], ["Ga", 0.1667, 0.3333, 0.22], ["Ga", 0.3333, 0.6667, 0.22], ["Ga", 0.3333, 0.1667, 0.22], ["Ga", 0.5, 0.5, 0.22], ["Ga", 0.6667, 0.8333, 0.22], ["Ga", 0.5, 0.0, 0.22], ["Ga", 0.6667, 0.3333, 0.22], ["Ga", 0.8333, 0.6667, 0.22], ["Ga", 0.8333, 0.1667, 0.22], ["N", 0.1667, 0.6667, 0.2336], ["N", 0.3333, 1.0, 0.2336], ["N", 0.1667, 0.1667, 0.2336], ["N", 0.3333, 0.5, 0.2336], ["N", 0.5, 0.8333, 0.2336], ["N", 0.5, 0.3333, 0.2336], ["N", 0.6667, 0.6667, 0.2336], ["N", 0.8333, 1.0, 0.2336], ["N", 0.6667, 0.1667, 0.2336], ["N", 0.8333, 0.5, 0.2336], ["N", 0.0, 0.8333, 0.2336], ["N", 1.0, 0.3333, 0.2336], ["H", 0.3333, 1.0, 0.2552], ["H", 0.1667, 0.1667, 0.2552], ["H", 0.3333, 0.5, 0.2552], ["H", 0.5, 0.8333, 0.2552], ["H", 0.6667, 0.6667, 0.2552], ["H", 0.6667, 0.1667, 0.2552], ["H", 0.8333, 0.5, 0.2552], ["H", 0.0, 0.8333, 0.2552], ["H", 1.0, 0.3333, 0.2552], ["Al", 0.8701, 0.5126, 0.7602], ["O", 0.6782, 0.7379, 0.861], ["O", 0.5577, 0.7374, 0.9219], ["Al", 0.4537, 0.3471, 0.9013], ["Al", 0.6459, 0.5209, 0.8015], ["Al", 0.2765, 0.7919, 0.8383], ["O", 0.0691, 0.0512, 0.863], ["Al", 0.6828, 0.8304, 0.8948], ["Al", 0.8461, 0.4887, 0.9487], ["O", 0.0759, 0.3402, 0.7307], ["Al", 0.3298, 0.1911, 0.7975], ["Al", 0.5086, 0.0039, 0.8892], ["O", 0.6281, 0.9018, 0.8247], ["N", 0.5122, 0.0377, 0.7602], ["Al", 0.9028, 0.5408, 0.6547], ["O", 0.4772, 0.8785, 0.7119], ["Al", 0.3289, 0.5114, 0.6513], ["O", 0.7093, 0.7239, 0.8072], ["Al", 0.0234, 0.0132, 0.8994], ["O", 0.1803, 0.8446, 0.9615], ["Al", 0.7106, 0.5841, 0.8714], ["O", 0.5168, 0.0396, 0.6304], ["Al", 0.3052, 0.2125, 0.7093], ["Al", 0.9889, 0.174, 0.7162], ["N", 0.6322, 0.644, 0.7267], ["Al", 0.9545, 0.2777, 0.6546], ["Al", 0.6166, 0.209, 0.7791], ["O", 0.3731, 0.092, 0.7152], ["O", 0.5154, 0.2655, 0.8013], ["N", 0.8344, 0.5855, 0.7928], ["O", 0.5347, 0.5663, 0.9589], ["Al", 0.22, 0.8421, 0.8933], ["Al", 0.3805, 0.0775, 0.9419], ["O", 0.9908, 0.8245, 0.8173], ["O", 0.4561, 0.2407, 0.9264], ["Al", 0.4635, 0.3304, 0.6498], ["O", 0.6005, 0.4945, 0.6785], ["O", 0.6507, 0.1498, 0.9127], ["Al", 0.1757, 0.5035, 0.7454], ["Al", 0.1681, 0.1771, 0.9506], ["O", 0.1976, 0.332, 0.9637], ["Si", 0.6122, 0.7492, 0.8306], ["O", 0.0462, 0.6717, 0.6765], ["Si", 0.1478, 0.5691, 0.9356], ["O", 0.0204, 0.0199, 0.6362], ["O", 0.6906, 0.1286, 0.8017], ["Al", 0.4456, 0.0062, 0.6941], ["N", 0.113, 0.6261, 0.8249], ["N", 0.303, 0.2476, 0.6726], ["Al", 0.5404, 0.9339, 0.7924], ["O", 0.3524, 0.1584, 0.6287], ["O", 0.4506, 0.6311, 0.8275], ["O", 0.7229, 0.8137, 0.6393], ["O", 0.2545, 0.0775, 0.7681], ["Al", 0.2209, 0.2196, 0.8482], ["N", 0.3073, 0.6233, 0.9519], ["Al", 0.8137, 0.9596, 0.7612], ["Al", 0.3412, 0.0034, 0.748], ["O", 0.8683, 0.8262, 0.6893], ["Al", 0.3728, 0.688, 0.7101], ["O", 0.3613, 0.8344, 0.872], ["Al", 0.7096, 0.6864, 0.9415], ["Al", 0.6548, 0.6252, 0.6502], ["O", 0.3128, 0.8944, 0.6711], ["Si", 0.8439, 0.9955, 0.9477], ["O", 0.2884, 0.316, 0.8137], ["O", 0.7222, 0.3306, 0.964], ["O", 0.3815, 0.876, 0.8095], ["O", 0.0321, 0.5741, 0.6291], ["Al", 0.6747, 0.2023, 0.6498], ["O", 0.8588, 0.3671, 0.664], ["O", 0.8281, 0.442, 0.9136], ["O", 0.2749, 0.1165, 0.9648], ["O", 0.8594, 0.1409, 0.8431], ["O", 0.1647, 0.865, 0.7358], ["O", 0.9209, 0.0781, 0.7863], ["Al", 0.1343, 0.1871, 0.6563], ["O", 0.0008, 0.035, 0.9624], ["O", 0.0171, 0.5156, 0.9602], ["O", 0.1446, 0.3231, 0.8639], ["O", 0.8067, 0.0582, 0.7314], ["O", 0.6003, 0.1362, 0.6822], ["O", 0.8073, 0.1731, 0.6316], ["Al", 0.0815, 0.7062, 0.7136], ["N", 0.5948, 0.1613, 0.8599], ["N", 0.618, 0.8563, 0.7658], ["N", 0.849, 0.9549, 0.9134], ["O", 0.2007, 0.8553, 0.6263], ["Al", 0.6128, 0.9746, 0.7373], ["N", 0.4092, 0.58, 0.6864], ["O", 0.9901, 0.3525, 0.8138], ["O", 0.6328, 0.9488, 0.8795], ["O", 0.1403, 0.1834, 0.9138], ["Al", 0.0931, 0.9765, 0.7464], ["O", 0.7283, 0.659, 0.9055], ["Al", 0.9867, 0.3123, 0.8523], ["O", 0.9085, 0.6268, 0.7291], ["O", 0.1583, 0.8417, 0.8576], ["Al", 0.6749, 0.0525, 0.8479], ["O", 0.378, 0.2688, 0.8667], ["Al", 0.0411, 0.7766, 0.938], ["Al", 0.959, 0.5439, 0.8888], ["Al", 0.8677, 0.171, 0.8056], ["Al", 0.1957, 0.3598, 0.9017], ["O", 0.0877, 0.9017, 0.9102], ["Al", 0.9586, 0.6493, 0.8269], ["Al", 0.8789, 0.9429, 0.6628], ["O", 0.8854, 0.6139, 0.8622], ["Si", 0.5086, 0.5186, 0.7046], ["Al", 0.8189, 0.7335, 0.7217], ["N", 0.4788, 0.4977, 0.6329], ["N", 0.9055, 0.8586, 0.7548], ["Al", 0.1053, 0.9454, 0.8413], ["Si", 0.0941, 0.5112, 0.8001], ["O", 0.6243, 0.3226, 0.6345], ["N", 0.9643, 0.1396, 0.6773], ["O", 0.5056, 0.5217, 0.7817], ["N", 0.1438, 0.3474, 0.6383], ["Al", 0.3638, 0.4922, 0.8042], ["O", 0.4187, 0.3766, 0.7233], ["O", 0.8057, 0.6152, 0.6369], ["Al", 0.5375, 0.2922, 0.8492], ["O", 0.2268, 0.5019, 0.7874], ["Al", 0.6774, 0.1618, 0.9489], ["O", 0.1199, 0.1134, 0.7236], ["O", 0.1919, 0.6356, 0.7182], ["N", 0.1016, 0.6723, 0.9133], ["O", 0.1065, 0.4413, 0.9135], ["N", 0.3797, 0.4602, 0.9101], ["O", 0.7439, 0.8391, 0.9636], ["O", 0.6193, 0.4772, 0.8373], ["Si", 0.4298, 0.5898, 0.9346], ["O", 0.3648, 0.9738, 0.9121], ["O", 0.0383, 0.524, 0.768], ["O", 0.8995, 0.3807, 0.8704], ["O", 0.6233, 0.3974, 0.8835], ["Al", 0.7158, 0.2951, 0.8896], ["Al", 0.3473, 0.0037, 0.6404], ["Al", 0.871, 0.7692, 0.7895], ["N", 0.8006, 0.1113, 0.9608], ["Al", 0.5404, 0.6639, 0.7563], ["O", 0.2438, 0.0874, 0.8262], ["O", 0.3696, 0.6135, 0.744], ["N", 0.8582, 0.6603, 0.9565], ["Al", 0.1837, 0.7194, 0.6491], ["O", 0.3034, 0.6555, 0.6365], ["O", 0.7388, 0.3432, 0.7595], ["O", 0.5052, 0.0599, 0.9634]]}, "structure_after_r2scan": {"lattice_angstrom": [[9.567, 5.524, 0.0], [-9.567, 5.524, 0.0], [0.0, 0.0, 47.218]], "sites_fractional": [["Ga", 0.0034, 0.5069, 0.5927], ["Ga", 0.1664, 0.834, 0.5888], ["Ga", 0.003, 0.0017, 0.5966], ["Ga", 0.1605, 0.3366, 0.5977], ["Ga", 0.3296, 0.6676, 0.5959], ["Ga", 0.3341, 0.1673, 0.5904], ["Ga", 0.4917, 0.4993, 0.5938], ["Ga", 0.6745, 0.8316, 0.5989], ["Ga", 0.5046, 0.0034, 0.5923], ["Ga", 0.6572, 0.3326, 0.5947], ["Ga", 0.8308, 0.6593, 0.5967], ["Ga", 0.8286, 0.1678, 0.5931], ["N", 0.1703, 0.6686, 0.5784], ["N", 0.3363, 0.0012, 0.5778], ["N", 0.1642, 0.1697, 0.5816], ["N", 0.3252, 0.5007, 0.581], ["N", 0.5051, 0.8315, 0.5835], ["N", 0.4984, 0.3374, 0.5791], ["N", 0.6679, 0.6664, 0.5822], ["N", 0.8336, 0.9997, 0.5827], ["N", 0.6664, 0.1718, 0.5793], ["N", 0.8294, 0.4966, 0.5812], ["N", 0.9933, 0.8308, 0.5817], ["N", 0.9973, 0.3352, 0.5811], ["Ga", 0.168, 0.6662, 0.5381], ["Ga", 0.3346, 0.0007, 0.5377], ["Ga", 0.1654, 0.1677, 0.5399], ["Ga", 0.3313, 0.4996, 0.5399], ["Ga", 0.5009, 0.8319, 0.5405], ["Ga", 0.5007, 0.3346, 0.5386], ["Ga", 0.6672, 0.6671, 0.5404], ["Ga", 0.8328, 0.9989, 0.5404], ["Ga", 0.6669, 0.1682, 0.5387], ["Ga", 0.8323, 0.4995, 0.5397], ["Ga", 0.9972, 0.8328, 0.5396], ["Ga", 0.0005, 0.3338, 0.5397], ["N", 0.0, 0.5, 0.5257], ["N", 0.1667, 0.8333, 0.5257], ["N", 0.0, 0.0, 0.5257], ["N", 0.1667, 0.3333, 0.5257], ["N", 0.3333, 0.6667, 0.5257], ["N", 0.3333, 0.1667, 0.5257], ["N", 0.5, 0.5, 0.5257], ["N", 0.6667, 0.8333, 0.5257], ["N", 0.5, 0.0, 0.5257], ["N", 0.6667, 0.3333, 0.5257], ["N", 0.8333, 0.6667, 0.5257], ["N", 0.8333, 0.1667, 0.5257], ["Ga", 0.0, 0.5, 0.4842], ["Ga", 0.1667, 0.8333, 0.4842], ["Ga", 0.0, 0.0, 0.4842], ["Ga", 0.1667, 0.3333, 0.4842], ["Ga", 0.3333, 0.6667, 0.4842], ["Ga", 0.3333, 0.1667, 0.4842], ["Ga", 0.5, 0.5, 0.4842], ["Ga", 0.6667, 0.8333, 0.4842], ["Ga", 0.5, 0.0, 0.4842], ["Ga", 0.6667, 0.3333, 0.4842], ["Ga", 0.8333, 0.6667, 0.4842], ["Ga", 0.8333, 0.1667, 0.4842], ["N", 0.1667, 0.6667, 0.4707], ["N", 0.3333, 1.0, 0.4707], ["N", 0.1667, 0.1667, 0.4707], ["N", 0.3333, 0.5, 0.4707], ["N", 0.5, 0.8333, 0.4707], ["N", 0.5, 0.3333, 0.4707], ["N", 0.6667, 0.6667, 0.4707], ["N", 0.8333, 1.0, 0.4707], ["N", 0.6667, 0.1667, 0.4707], ["N", 0.8333, 0.5, 0.4707], ["N", 0.0, 0.8333, 0.4707], ["N", 1.0, 0.3333, 0.4707], ["Ga", 0.1667, 0.6667, 0.4292], ["Ga", 0.3333, 1.0, 0.4292], ["Ga", 0.1667, 0.1667, 0.4292], ["Ga", 0.3333, 0.5, 0.4292], ["Ga", 0.5, 0.8333, 0.4292], ["Ga", 0.5, 0.3333, 0.4292], ["Ga", 0.6667, 0.6667, 0.4292], ["Ga", 0.8333, 1.0, 0.4292], ["Ga", 0.6667, 0.1667, 0.4292], ["Ga", 0.8333, 0.5, 0.4292], ["Ga", 0.0, 0.8333, 0.4292], ["Ga", 1.0, 0.3333, 0.4292], ["N", 0.0, 0.5, 0.4156], ["N", 0.1667, 0.8333, 0.4156], ["N", 0.0, 0.0, 0.4156], ["N", 0.1667, 0.3333, 0.4156], ["N", 0.3333, 0.6667, 0.4156], ["N", 0.3333, 0.1667, 0.4156], ["N", 0.5, 0.5, 0.4156], ["N", 0.6667, 0.8333, 0.4156], ["N", 0.5, 0.0, 0.4156], ["N", 0.6667, 0.3333, 0.4156], ["N", 0.8333, 0.6667, 0.4156], ["N", 0.8333, 0.1667, 0.4156], ["Ga", 0.0, 0.5, 0.3742], ["Ga", 0.1667, 0.8333, 0.3742], ["Ga", 0.0, 0.0, 0.3742], ["Ga", 0.1667, 0.3333, 0.3742], ["Ga", 0.3333, 0.6667, 0.3742], ["Ga", 0.3333, 0.1667, 0.3742], ["Ga", 0.5, 0.5, 0.3742], ["Ga", 0.6667, 0.8333, 0.3742], ["Ga", 0.5, 0.0, 0.3742], ["Ga", 0.6667, 0.3333, 0.3742], ["Ga", 0.8333, 0.6667, 0.3742], ["Ga", 0.8333, 0.1667, 0.3742], ["N", 0.1667, 0.6667, 0.3606], ["N", 0.3333, 1.0, 0.3606], ["N", 0.1667, 0.1667, 0.3606], ["N", 0.3333, 0.5, 0.3606], ["N", 0.5, 0.8333, 0.3606], ["N", 0.5, 0.3333, 0.3606], ["N", 0.6667, 0.6667, 0.3606], ["N", 0.8333, 1.0, 0.3606], ["N", 0.6667, 0.1667, 0.3606], ["N", 0.8333, 0.5, 0.3606], ["N", 0.0, 0.8333, 0.3606], ["N", 1.0, 0.3333, 0.3606], ["H", 0.3333, 1.0, 0.339], ["H", 0.1667, 0.1667, 0.339], ["H", 0.3333, 0.5, 0.339], ["H", 0.5, 0.8333, 0.339], ["H", 0.6667, 0.6667, 0.339], ["H", 0.6667, 0.1667, 0.339], ["H", 0.8333, 0.5, 0.339], ["H", 0.0, 0.8333, 0.339], ["H", 1.0, 0.3333, 0.339], ["Ga", 0.0054, 0.5001, 0.0011], ["Ga", 0.1684, 0.8344, 0.9999], ["Ga", 0.0004, 0.0017, 0.0025], ["Ga", 0.1709, 0.3353, 0.001], ["Ga", 0.3284, 0.6615, 0.9938], ["Ga", 0.3276, 0.161, 0.002], ["Ga", 0.5007, 0.5048, 0.9982], ["Ga", 0.6724, 0.8328, 0.0008], ["Ga", 0.4988, 0.0019, 0.0009], ["Ga", 0.6699, 0.3308, 0.0023], ["Ga", 0.84, 0.6695, 0.9979], ["Ga", 0.8329, 0.1601, 0.9994], ["N", 0.1715, 0.6669, 0.0128], ["N", 0.3332, 0.998, 0.015], ["N", 0.166, 0.1667, 0.0156], ["N", 0.3377, 0.5058, 0.0129], ["N", 0.499, 0.83, 0.01], ["N", 0.4998, 0.3342, 0.0113], ["N", 0.6705, 0.664, 0.0131], ["N", 0.8339, 0.9981, 0.0155], ["N", 0.6683, 0.1642, 0.0149], ["N", 0.8379, 0.5023, 0.0135], ["N", 0.0011, 0.8345, 0.0135], ["N", 0.9995, 0.3309, 0.013], ["Ga", 0.1686, 0.667, 0.0543], ["Ga", 0.333, 0.9993, 0.0556], ["Ga", 0.1662, 0.1668, 0.056], ["Ga", 0.3344, 0.502, 0.0542], ["Ga", 0.4987, 0.8317, 0.0535], ["Ga", 0.4997, 0.3342, 0.0544], ["Ga", 0.6677, 0.666, 0.0545], ["Ga", 0.8333, 0.0001, 0.0558], ["Ga", 0.6672, 0.1658, 0.0554], ["Ga", 0.8347, 0.5015, 0.0549], ["Ga", 0.9998, 0.8331, 0.0548], ["Ga", 0.9995, 0.3325, 0.0546], ["N", 0.0, 0.5, 0.0686], ["N", 0.1667, 0.8333, 0.0686], ["N", 0.0, 0.0, 0.0686], ["N", 0.1667, 0.3333, 0.0686], ["N", 0.3333, 0.6667, 0.0686], ["N", 0.3333, 0.1667, 0.0686], ["N", 0.5, 0.5, 0.0686], ["N", 0.6667, 0.8333, 0.0686], ["N", 0.5, 0.0, 0.0686], ["N", 0.6667, 0.3333, 0.0686], ["N", 0.8333, 0.6667, 0.0686], ["N", 0.8333, 0.1667, 0.0686], ["Ga", 0.0, 0.5, 0.11], ["Ga", 0.1667, 0.8333, 0.11], ["Ga", 0.0, 0.0, 0.11], ["Ga", 0.1667, 0.3333, 0.11], ["Ga", 0.3333, 0.6667, 0.11], ["Ga", 0.3333, 0.1667, 0.11], ["Ga", 0.5, 0.5, 0.11], ["Ga", 0.6667, 0.8333, 0.11], ["Ga", 0.5, 0.0, 0.11], ["Ga", 0.6667, 0.3333, 0.11], ["Ga", 0.8333, 0.6667, 0.11], ["Ga", 0.8333, 0.1667, 0.11], ["N", 0.1667, 0.6667, 0.1236], ["N", 0.3333, 1.0, 0.1236], ["N", 0.1667, 0.1667, 0.1236], ["N", 0.3333, 0.5, 0.1236], ["N", 0.5, 0.8333, 0.1236], ["N", 0.5, 0.3333, 0.1236], ["N", 0.6667, 0.6667, 0.1236], ["N", 0.8333, 1.0, 0.1236], ["N", 0.6667, 0.1667, 0.1236], ["N", 0.8333, 0.5, 0.1236], ["N", 0.0, 0.8333, 0.1236], ["N", 1.0, 0.3333, 0.1236], ["Ga", 0.1667, 0.6667, 0.165], ["Ga", 0.3333, 1.0, 0.165], ["Ga", 0.1667, 0.1667, 0.165], ["Ga", 0.3333, 0.5, 0.165], ["Ga", 0.5, 0.8333, 0.165], ["Ga", 0.5, 0.3333, 0.165], ["Ga", 0.6667, 0.6667, 0.165], ["Ga", 0.8333, 1.0, 0.165], ["Ga", 0.6667, 0.1667, 0.165], ["Ga", 0.8333, 0.5, 0.165], ["Ga", 0.0, 0.8333, 0.165], ["Ga", 1.0, 0.3333, 0.165], ["N", 0.0, 0.5, 0.1786], ["N", 0.1667, 0.8333, 0.1786], ["N", 0.0, 0.0, 0.1786], ["N", 0.1667, 0.3333, 0.1786], ["N", 0.3333, 0.6667, 0.1786], ["N", 0.3333, 0.1667, 0.1786], ["N", 0.5, 0.5, 0.1786], ["N", 0.6667, 0.8333, 0.1786], ["N", 0.5, 0.0, 0.1786], ["N", 0.6667, 0.3333, 0.1786], ["N", 0.8333, 0.6667, 0.1786], ["N", 0.8333, 0.1667, 0.1786], ["Ga", 0.0, 0.5, 0.22], ["Ga", 0.1667, 0.8333, 0.22], ["Ga", 0.0, 0.0, 0.22], ["Ga", 0.1667, 0.3333, 0.22], ["Ga", 0.3333, 0.6667, 0.22], ["Ga", 0.3333, 0.1667, 0.22], ["Ga", 0.5, 0.5, 0.22], ["Ga", 0.6667, 0.8333, 0.22], ["Ga", 0.5, 0.0, 0.22], ["Ga", 0.6667, 0.3333, 0.22], ["Ga", 0.8333, 0.6667, 0.22], ["Ga", 0.8333, 0.1667, 0.22], ["N", 0.1667, 0.6667, 0.2336], ["N", 0.3333, 1.0, 0.2336], ["N", 0.1667, 0.1667, 0.2336], ["N", 0.3333, 0.5, 0.2336], ["N", 0.5, 0.8333, 0.2336], ["N", 0.5, 0.3333, 0.2336], ["N", 0.6667, 0.6667, 0.2336], ["N", 0.8333, 1.0, 0.2336], ["N", 0.6667, 0.1667, 0.2336], ["N", 0.8333, 0.5, 0.2336], ["N", 0.0, 0.8333, 0.2336], ["N", 1.0, 0.3333, 0.2336], ["H", 0.3333, 1.0, 0.2552], ["H", 0.1667, 0.1667, 0.2552], ["H", 0.3333, 0.5, 0.2552], ["H", 0.5, 0.8333, 0.2552], ["H", 0.6667, 0.6667, 0.2552], ["H", 0.6667, 0.1667, 0.2552], ["H", 0.8333, 0.5, 0.2552], ["H", 0.0, 0.8333, 0.2552], ["H", 1.0, 0.3333, 0.2552], ["Al", 0.8644, 0.5058, 0.7599], ["O", 0.6686, 0.734, 0.8611], ["O", 0.5511, 0.7372, 0.9223], ["Al", 0.4452, 0.3503, 0.9031], ["Al", 0.6206, 0.4701, 0.7996], ["Al", 0.266, 0.7872, 0.8386], ["O", 0.0611, 0.0451, 0.8619], ["Al", 0.6738, 0.8281, 0.8946], ["Al", 0.8386, 0.4865, 0.9485], ["O", 0.0712, 0.3331, 0.7317], ["Al", 0.3227, 0.1873, 0.7967], ["Al", 0.4989, 0.0017, 0.8894], ["O", 0.613, 0.8987, 0.8255], ["N", 0.5032, 0.0282, 0.7597], ["Al", 0.9012, 0.5379, 0.655], ["O", 0.473, 0.8708, 0.7116], ["Al", 0.3254, 0.508, 0.6516], ["O", 0.71, 0.7402, 0.8074], ["Al", 0.0158, 0.01, 0.8986], ["O", 0.1673, 0.8314, 0.9619], ["Al", 0.6998, 0.5808, 0.8711], ["O", 0.5157, 0.037, 0.6305], ["Al", 0.2988, 0.2046, 0.7095], ["Al", 0.9829, 0.1671, 0.7169], ["N", 0.6248, 0.6359, 0.7272], ["Al", 0.9519, 0.2738, 0.6553], ["Al", 0.6116, 0.2016, 0.7762], ["O", 0.3666, 0.0844, 0.7156], ["O", 0.5117, 0.2726, 0.7944], ["N", 0.8168, 0.5692, 0.7931], ["O", 0.5274, 0.5663, 0.9591], ["Al", 0.211, 0.8422, 0.8933], ["Al", 0.3794, 0.0819, 0.9419], ["O", 0.9865, 0.8153, 0.8158], ["O", 0.4499, 0.249, 0.929], ["Al", 0.4612, 0.3278, 0.6505], ["O", 0.5941, 0.488, 0.6788], ["O", 0.6402, 0.1488, 0.9132], ["Al", 0.1704, 0.4977, 0.746], ["Al", 0.1635, 0.173, 0.9501], ["O", 0.1978, 0.3281, 0.9639], ["Si", 0.6063, 0.7484, 0.8302], ["O", 0.0442, 0.6685, 0.6768], ["Si", 0.1398, 0.5676, 0.9355], ["O", 0.0168, 0.0165, 0.6363], ["O", 0.6793, 0.1256, 0.8016], ["Al", 0.4419, 0.0011, 0.6947], ["N", 0.1032, 0.6188, 0.8258], ["N", 0.299, 0.2401, 0.6728], ["Al", 0.5291, 0.9278, 0.7925], ["O", 0.3545, 0.1574, 0.6287], ["O", 0.4442, 0.6283, 0.828], ["O", 0.7195, 0.8106, 0.6394], ["O", 0.2437, 0.0679, 0.7685], ["Al", 0.2135, 0.2147, 0.8483], ["N", 0.2992, 0.6218, 0.9523], ["Al", 0.8053, 0.9515, 0.7623], ["Al", 0.3314, 0.9947, 0.7482], ["O", 0.8589, 0.8181, 0.6892], ["Al", 0.367, 0.6802, 0.7107], ["O", 0.3523, 0.8341, 0.8725], ["Al", 0.7015, 0.6858, 0.9411], ["Al", 0.6527, 0.6221, 0.6508], ["O", 0.3104, 0.8911, 0.6712], ["Si", 0.8386, 0.9942, 0.9473], ["O", 0.285, 0.3123, 0.8142], ["O", 0.7171, 0.3287, 0.9643], ["O", 0.3692, 0.8705, 0.8096], ["O", 0.0304, 0.5736, 0.6292], ["Al", 0.672, 0.1992, 0.65], ["O", 0.8579, 0.3648, 0.6645], ["O", 0.8214, 0.4403, 0.9136], ["O", 0.2644, 0.1057, 0.965], ["O", 0.8475, 0.1371, 0.8431], ["O", 0.1564, 0.8571, 0.7359], ["O", 0.9122, 0.0745, 0.7868], ["Al", 0.131, 0.1827, 0.6568], ["O", 0.9951, 0.0336, 0.9623], ["O", 0.0093, 0.513, 0.9602], ["O", 0.1349, 0.3178, 0.8638], ["O", 0.7994, 0.0493, 0.7319], ["O", 0.5946, 0.1323, 0.6821], ["O", 0.8055, 0.1716, 0.6318], ["Al", 0.0757, 0.6993, 0.714], ["N", 0.5838, 0.1584, 0.8607], ["N", 0.6088, 0.8502, 0.7663], ["N", 0.8417, 0.9523, 0.9131], ["O", 0.2019, 0.8541, 0.6263], ["Al", 0.6057, 0.9647, 0.7375], ["N", 0.403, 0.5722, 0.687], ["O", 0.9805, 0.3473, 0.8138], ["O", 0.6239, 0.9479, 0.88], ["O", 0.1324, 0.1804, 0.9135], ["Al", 0.0829, 0.9671, 0.7468], ["O", 0.7173, 0.6545, 0.9054], ["Al", 0.9771, 0.3077, 0.852], ["O", 0.9021, 0.6202, 0.729], ["O", 0.1481, 0.8379, 0.8578], ["Al", 0.6635, 0.0495, 0.848], ["O", 0.3641, 0.2628, 0.8693], ["Al", 0.0322, 0.7729, 0.938], ["Al", 0.9509, 0.5416, 0.8883], ["Al", 0.8561, 0.1665, 0.8054], ["Al", 0.1865, 0.3569, 0.9014], ["O", 0.0786, 0.8986, 0.9104], ["Al", 0.9461, 0.6392, 0.8264], ["Al", 0.875, 0.9389, 0.663], ["O", 0.8727, 0.6071, 0.8619], ["Si", 0.5017, 0.5105, 0.7051], ["Al", 0.8111, 0.727, 0.7218], ["N", 0.4764, 0.4952, 0.6332], ["N", 0.8955, 0.8489, 0.7552], ["Al", 0.0989, 0.9403, 0.8397], ["Si", 0.0877, 0.5065, 0.8005], ["O", 0.6248, 0.3212, 0.6346], ["N", 0.9596, 0.1343, 0.6776], ["O", 0.5027, 0.5186, 0.7828], ["N", 0.1409, 0.3436, 0.6387], ["Al", 0.3602, 0.4897, 0.8048], ["O", 0.4133, 0.3679, 0.7239], ["O", 0.8033, 0.6126, 0.6371], ["Al", 0.5245, 0.2873, 0.8536], ["O", 0.2203, 0.4963, 0.7883], ["Al", 0.6722, 0.1606, 0.9491], ["O", 0.1129, 0.1053, 0.7239], ["O", 0.186, 0.6285, 0.7186], ["N", 0.0935, 0.6696, 0.913], ["O", 0.0981, 0.4373, 0.9142], ["N", 0.3703, 0.462, 0.91], ["O", 0.7381, 0.8385, 0.9635], ["O", 0.6033, 0.46, 0.837], ["Si", 0.4217, 0.5897, 0.9347], ["O", 0.356, 0.9778, 0.912], ["O", 0.0336, 0.5211, 0.7684], ["O", 0.8904, 0.3754, 0.8708], ["O", 0.6129, 0.3951, 0.885], ["Al", 0.7107, 0.2928, 0.89], ["Al", 0.347, 0.0025, 0.6408], ["Al", 0.8543, 0.7543, 0.7897], ["N", 0.7962, 0.1105, 0.9606], ["Al", 0.5356, 0.6584, 0.7571], ["O", 0.2451, 0.0857, 0.8265], ["O", 0.3638, 0.6062, 0.7447], ["N", 0.8493, 0.6572, 0.9564], ["Al", 0.1824, 0.7185, 0.6494], ["O", 0.3006, 0.6526, 0.6365], ["O", 0.7411, 0.334, 0.7577], ["O", 0.5, 0.0579, 0.9634]]}, "definitions": "The barrier for holes is the channel's valence edge less the insulator's, and that for electrons is the insulator's conduction edge less the channel's. By our own rule, the glass's valence edge passes over one filled level for every 20 anions, which in oxides usually puts it 0.2 to 0.7 eV under the highest, and with nitrogen can put it further. Its conduction edge passes over up to as many empty levels that are spread over fewer than ten atoms.", "run_times": ["r²SCAN and HSE06 on the channel's crystal (4 atoms): 11 s on 16 vCPUs (Intel Xeon).", "melt, quench and vibrations of the glass with PET-MAD, 6 runs (125 atoms): 1,931 to 3,127 s each on 4 vCPUs (AMD EPYC).", "r²SCAN relaxation of the glass in the DFT code, 6 runs (125 atoms): 85 to 412 s each on 16 vCPUs (AMD EPYC, Intel Xeon).", "levels of the glass in the DFT code, once with HSE06 and twice with dielectric-dependent PBE0, 6 runs (125 atoms): 119 to 422 s each on 16 vCPUs (AMD EPYC, Intel Xeon).", "melt and quench of the insulator on the channel with PET-MAD, 10 runs (316 atoms): 1,594 to 2,667 s each on 16 vCPUs (AMD EPYC).", "r²SCAN relaxation of the stack in the DFT code, 10 runs (406 atoms): 342 to 750 s each on 16 vCPUs (AMD EPYC, Intel Xeon)."]}